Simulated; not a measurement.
{"reaction": "In(NHMe)3 → In(NHMe)2 + NHMe", "what": "Loss of NHMe from tris(methylamido)indium as a radical, in the gas", "ligands": {"NHMe": "methylamido"}, "about": "Each species is calculated as one uncharged molecule in vacuum, in its lowest form found, whatever its form in a real solid, liquid or vapour. Molecules are chosen to fill series, and some have never been made.", "series": ["Loss of NHMe from M(NHMe)3 as a radical, in the gas", "Loss of X from InX3 as a radical, in the gas", "Loss of NHMe from In(NHMe)Z2 as a radical, in the gas"], "method": {"program": "The DFT code, in Gaussian basis sets, with all electrons and scalar relativity (X2C).", "structures": "Shapes, conformers and spins were searched with the learned potential OrbMol-v2. The lowest few of each spin were then relaxed in PBE0-D3(BJ), which also gave the harmonic vibrations. That used x2c-TZVPPall on C and H, and the energies' basis on other atoms.", "energies": "Single points on those structures, each with a search for lower electronic states, in x2c-TZVPPall (quadruple zeta from K on) with added diffuse functions, and with no counterpoise correction. Open shells are unrestricted, and so is a singlet where that lowers it. Each species has the spin that is lowest in ωB97M-V, which is the main method. ωB97M(2) is a double hybrid.", "CCSD(T)": "On restricted Hartree–Fock orbitals, in x2c-TZVPPall, plus MP2's change on going to x2c-QZVPPall with added diffuse functions. Hf to Hg instead have cc-pwCVTZ-PP and cc-pwCVQZ-PP, with core potentials. The valence is correlated, with any shells just under it, and the rest is frozen. It isn't extrapolated to a complete basis.", "thermal_terms": "An ideal gas at 1 bar, of rigid rotors with PBE0-D3(BJ)'s unscaled harmonic vibrations. The entropy of modes under about 100 cm⁻¹ is damped by Grimme's formula. Only one conformer counts, so entropies and free energies of floppy molecules are rough. All the methods share these terms, and the spin–orbit shift.", "charges_and_bond_orders": "Intrinsic charges and spin populations come from the DFT code's own form of intrinsic atomic orbitals, and bond orders are Wiberg–Mayer indices in similar orbitals.", "spin_orbit_coupling": "Its shift is that of self-consistent two-component PBE0, in a triple-zeta basis with spin–orbit core potentials on heavy atoms. A light degenerate radical has its first-order lowering instead, and a free F, Cl or Br atom has its hydride's shift plus that lowering (an atom's from the DFT code's built-in PBE atom)."}, "check_against_measurements": "This reaction counts as unchecked, as the check had too few cases like it. On 36 measured main-group bond enthalpies (nearly all to H, halogens or alkyls, and none of them to Ga or In), ωB97M-V is off by a mean of 10 kJ/mol (3.1%), and passes the marks that were set beforehand.", "check_of_the_search": "Of 139 random reactions that were searched again, with 2.5 times the effort and other random starts, 0 of 263 species and 2 of 32 saddles came out over 4 kJ/mol lower. The largest fall in a barrier was 41 kJ/mol (13%). The reaction enthalpies moved by a mean of 0.1 kJ/mol (0.04%). That leaves out 1 whose repeat hadn't ended.", "products_less_reactants": {"enthalpy_at_298_K_kJ_per_mol": {"ωB97M-V": 262.4, "PBE0-D3(BJ)": 241.7, "r²SCAN-D4": 221.8, "ωB97M(2)": 267.1, "CCSD(T)": 263.5}, "agreement": "The 5 values agree on its sign. They span 45 kJ/mol, or 17% of ωB97M-V's.", "its_parts_kJ_per_mol": {"ωB97M-V electronic energy": 275.1, "spin–orbit shift": 0.0, "PBE0-D3(BJ) zero-point energy": -13.3, "heating to 298 K": 0.6}, "PBE0-D3(BJ)_entropy_at_298_K_J_per_mol_K": 175, "ωB97M-V_Gibbs_energy_at_1_bar_kJ_per_mol": {"298 K": 210, "500 K": 173, "700 K": 135}, "D3(BJ)_dispersion's_part_of_PBE0's_value_kJ_per_mol": 6.1}, "the_broken_bond_in_PBE0-D3(BJ)": {"ligand": "NHMe", "distances_Å": {"In–N": 2.019}, "bond_order": 0.89, "relaxed_force_constant_N_per_m": 247, "ligand's_intrinsic_charge_e": -0.37, "ligand's_Bader_charge_e": -0.53, "electronic_energy_to_part_the_unrelaxed_fragments_kJ_per_mol": 268, "their_relaxation_afterwards_kJ_per_mol": {"the rest": -11, "the ligand": -4}}, "ceilings_on_the_rate": {"method": "A rough ceiling, as no path was searched: the equilibrium constant, times the rate at which the two products would rejoin if every collision of hard spheres 5 Å across did so, and at most kT/h. A barrier to rejoining, a change of spin or the need to line up makes the real rate lower, perhaps by powers of ten. It's the forward rate alone, in the high-pressure limit, so a small molecule at a reactor's pressure can be far slower, and a surface far faster. The rates aren't checked against measurements, and an error of 10 kJ/mol changes one 8-fold at 300 °C. The methods share their entropies, whose error can be tenfold too, and isn't in the spread.", "200 °C": {"log10_of_the_rate_per_s": {"ωB97M-V": -9.7, "PBE0-D3(BJ)": -7.5, "r²SCAN-D4": -5.3, "ωB97M(2)": -10.3, "CCSD(T)": -9.9}, "spread_across_methods_in_powers_of_ten": 5.0, "in_ωB97M-V": {"set_by": "the products' parting", "ΔH_kJ_per_mol": 261, "log10_of_the_prefactor_of_exp(−ΔH/RT)_per_s": 19.0}}, "300 °C": {"log10_of_the_rate_per_s": {"ωB97M-V": -4.7, "PBE0-D3(BJ)": -2.8, "r²SCAN-D4": -1.0, "ωB97M(2)": -5.1, "CCSD(T)": -4.8}, "spread_across_methods_in_powers_of_ten": 4.1, "in_ωB97M-V": {"set_by": "the products' parting", "ΔH_kJ_per_mol": 260, "log10_of_the_prefactor_of_exp(−ΔH/RT)_per_s": 19.0}}, "400 °C": {"log10_of_the_rate_per_s": {"ωB97M-V": -1.1, "PBE0-D3(BJ)": 0.5, "r²SCAN-D4": 2.1, "ωB97M(2)": -1.5, "CCSD(T)": -1.2}, "spread_across_methods_in_powers_of_ten": 3.5, "in_ωB97M-V": {"set_by": "the products' parting", "ΔH_kJ_per_mol": 258, "log10_of_the_prefactor_of_exp(−ΔH/RT)_per_s": 19.0}}}, "species": [{"species": "In(NHMe)3", "name": "tris(methylamido)indium", "formula": "C3H12InN3", "spin": "singlet", "starts_relaxed": {"by the learned potential": 32, "by DFT, until clearly higher": 2}, "in_PBE0-D3(BJ)": {"bonds_to_the_centre": [{"ligand": "NHMe", "count": 3, "distances_Å": {"In–N": 2.019}, "bond_order": 0.89, "relaxed_force_constant_N_per_m": 247, "ligand's_intrinsic_charge_e": -0.37}], "angles_degrees": {"N–In–N": [119]}, "centre's_charge_e": {"intrinsic": 1.1, "Bader": 1.6}, "dipole_moment_D": 1.57, "highest_filled_level_eV": -6.03, "orbital_gap_eV": 5.15, "zero_point_energy_kJ_per_mol": 420.0, "entropy_at_298_K_J_per_mol_K": 460, "strongest_harmonic_infrared_bands_[cm⁻¹,km/mol]": [[404, 137], [580, 117], [1130, 312], [2980, 393], [3034, 136]], "atoms_Å": "In 0.000 0.000 0.000; C 0.196 -1.145 2.843; N -0.618 -0.969 1.660; H 0.159 -0.305 3.550; H -0.095 -2.048 3.392; H 1.243 -1.281 2.560; H -1.601 -0.925 1.878; C 2.521 1.046 -1.412; N 1.973 0.315 -0.290; H 1.913 0.876 -2.304; H 2.577 2.134 -1.262; H 3.532 0.699 -1.655; H 2.553 0.384 0.530; C -2.719 0.118 -1.425; N -1.283 0.251 -1.539; H -3.236 1.031 -1.099; H -3.164 -0.187 -2.379; H -2.967 -0.666 -0.704; H -1.017 0.908 -2.255"}}, {"species": "In(NHMe)2", "name": "bis(methylamido)indium", "formula": "C2H8InN2", "spin": "doublet", "⟨S²⟩_in_ωB97M-V": 0.76, "starts_relaxed": {"by the learned potential": 32, "by DFT, until clearly higher": 3}, "in_PBE0-D3(BJ)": {"bonds_to_the_centre": [{"ligand": "NHMe", "count": 2, "distances_Å": {"In–N": 2.08}, "bond_order": 0.95, "relaxed_force_constant_N_per_m": 145, "ligand's_intrinsic_charge_e": -0.32}], "angles_degrees": {"N–In–N": [107]}, "centre's_charge_e": {"intrinsic": 0.63, "Bader": 0.95}, "centre's_intrinsic_spin_population": 0.56, "dipole_moment_D": 0.5, "highest_filled_level_eV": -5.46, "orbital_gap_eV": 2.55, "zero_point_energy_kJ_per_mol": 278.1, "entropy_at_298_K_J_per_mol_K": 390, "strongest_harmonic_infrared_bands_[cm⁻¹,km/mol]": [[433, 57], [570, 76], [1089, 81], [2988, 219], [3030, 60]], "atoms_Å": "In 0.000 0.000 0.000; C -2.248 -0.405 -2.082; N -1.385 -1.070 -1.123; H -2.564 -1.107 -2.864; H -1.703 0.401 -2.578; H -3.157 0.033 -1.652; H -1.895 -1.775 -0.608; C 1.534 0.730 -2.579; N 1.024 1.239 -1.320; H 2.513 0.239 -2.511; H 1.630 1.544 -3.310; H 0.835 0.005 -3.000; H 1.693 1.858 -0.883"}}, {"species": "NHMe", "name": "methylaminyl radical", "formula": "CH4N", "smiles": "C[NH]", "spin": "doublet", "⟨S²⟩_in_ωB97M-V": 0.754}], "run_times": ["search over shapes, conformers and spins, with the learned potential OrbMol-v2, 3 runs (6 to 19 atoms): 15 to 173 s each on 4 vCPUs (AMD EPYC).", "PBE0-D3(BJ) relaxations and vibrations, in the DFT code (19 atoms): 316 s on 8 vCPUs (AMD EPYC).", "single points in four functionals, with PBE0's charges and bond orders, in the DFT code (19 atoms): 83 s on 8 vCPUs (AMD EPYC).", "PBE0-D3(BJ) relaxations and vibrations, in the DFT code, 2 runs (6 to 13 atoms): 23 to 381 s each on 4 vCPUs (AMD EPYC).", "single points in four functionals, with PBE0's charges and bond orders, in the DFT code, 2 runs (6 to 13 atoms): 20 to 94 s each on 4 vCPUs (AMD EPYC).", "PBE0 single points without and with spin–orbit coupling, in the DFT code (19 atoms): 16 s on 8 vCPUs (AMD EPYC).", "CCSD(T) in a triple-zeta basis, and MP2 in a quadruple-zeta one, in the DFT code, 2 runs (13 to 19 atoms): 277 to 279 s each on 16 vCPUs (AMD EPYC).", "PBE0 single points without and with spin–orbit coupling, in the DFT code, 2 runs (6 to 13 atoms): 8 to 49 s each on 4 vCPUs (AMD EPYC).", "CCSD(T) in a triple-zeta basis, and MP2 in a quadruple-zeta one, in the DFT code (6 atoms): 11 s on 4 vCPUs (AMD EPYC).", "PBE0-D3(BJ) single points of the two unrelaxed fragments, in the DFT code (13 atoms): 8 s on 4 vCPUs (AMD EPYC)."]}